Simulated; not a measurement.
{"film": "amorphous Ga–Zn oxide (Ga:Zn = 1:2)", "defect": "one added H", "method": "Plane-wave PAW DFT in VASP 6.6.1, with the potentials In_d, Ga_d_GW, Zn, O and H, at 450 eV, in a periodic amorphous cell of about 72 metal atoms, made self-consistent at the one k-point (¼, ¼, ¼). Each run begins with a rough one in PBEsol, which in a charged cell gives a BRMIX warning, as it starts from neutral atoms. Every run is a single point at a structure that r²SCAN relaxed in our DFT code, in a cell that a learned potential had quenched. A defect's structure is a minimum from a search about one site. It needn't be the lowest there, nor its charge the stable one. The cell has one defect for about 100 O, and a uniform background cancels any charge. Its O are matched to the perfect film's by the least movement, which also names any vacant site, and a distance from the defect is from the nearest of that site and its H. r²SCAN and LAK are meta-GGAs, and HSE06 is a screened hybrid. A quadrupole coupling, as NMR sees it, is C_Q = eQV_zz/h, where V_zz is the largest principal value in size of the electric field gradient at the nucleus, with the atoms at rest and no spin. η is that tensor's asymmetry, from 0 to 1, and near 1 the sign of C_Q means little. Q is 2.85783 for ²H, −25.58 for ¹⁷O, 772 for ¹¹⁵In, 107 for ⁷¹Ga and 122 for ⁶⁷Zn, in mb (Pyykkö, Mol. Phys. 116, 1328, 2018), the last good to 8%. The cores are frozen, so their polarisation is left out. The atoms described are any H, any hydroxyl's O, the nearest metal to any H on metal and, where electrons are trapped, the nearby metal or pair of metals whose spheres gain most s electrons in r²SCAN. Beside an H, those must also match the metals that hold the electrons in our DFT code. If that leaves no O or no metal, the most changed one is added, which is that within 4 Å whose 1s level the defect moves most, up or down. In, Ga and Zn count as bonded to O within 2.65, 2.35 and 2.5 Å, and to H within 2.45, 2.2 and 2.25, and H to O within 1.3.", "film's_making": "The film is modelled by 7 cubic, periodic and stoichiometric cells of 156 atoms, with no surface and no hydrogen of their own. A learned potential cooled each from a melt, at 30 K/ps from 1,900 to 700 K, at no pressure. Most compositions were cooled more slowly, but those like this one then tend to crystallise. 1 more of this film's cells was dropped for beginning to crystallise. r²SCAN relaxed the cells to zero pressure, though a cube keeps a shear stress of about 1 GPa, and aged them: it put a vacancy (neutral, and +2) or a proton at each O, or a hydride beside each metal atom, relaxed, undid that and relaxed again, and kept any form that was over 0.04 eV lower with no O–O or metal–metal bond. A wider search can still find lower ones. A sputtered or ALD film isn't made so, and its structure may differ.", "known_errors": "Against PySCF's r²SCAN with all electrons in 11 small molecules, the gradients at In, Ga and Zn were on average 10 to 12% too small with the usual potentials, and 2 to 4% with semicore ones, which free the next s and p shells. With either they were about 4% too small at O, and 3% too large at H. In four cells of amorphous InGaZnO₄, semicore potentials raised In's by 10%, Ga's by 9% and Zn's by 4%. No value here is corrected for that. In five defects' cells with the usual potentials, a cutoff of 600 eV or four k-points moved an element's in r²SCAN by under 1% on average. No larger cell was tried, and no second code has repeated a film.", "lab_check": "Against seven measured couplings of Zn, Ga and O in crystalline oxides and hydroxides, r²SCAN's median miss was 20%, which misses our bar of 15%, LAK's 20% and HSE06's 18%. r²SCAN's were 20 to 26% too small at three Ga, 43% at the one Zn, and up to 17% too large at three O. With semicore potentials, which we tried afterwards, its median miss was 18%. We found none at In or H, or in a film.", "series": "Quadrupole couplings: added H atoms in amorphous Ga–Zn oxide (Ga:Zn = 1:2)", "cell": {"name": "cell 7, site 122", "atoms_with_no_defect": "Ga24 Zn48 O84", "side_Å": 12.62, "film's_density_g/cm³": 5.14}, "charge": "−1", "hydrogen_is": "a hydroxyl", "atoms_within_4_Å_of_the_defect_or_described_below,_by_their_numbers_in_this_cell,_xyz_in_Å": "H 156: 0.00 0.00 0.00; O 109: 0.52 -0.25 0.78; O 142: -0.43 1.49 -1.45; O 78: -2.35 -0.29 0.26; Ga 11: 1.18 1.21 1.78; Zn 37: -1.50 -1.61 1.36; Ga 18: 1.45 1.68 -1.47; Zn 43: -1.93 -0.65 -1.72; Zn 24: 1.48 -2.04 0.88; O 105: -0.34 -1.83 -2.06; O 122: 1.94 2.17 0.30; O 82: -0.23 -2.97 0.75; Ga 20: -1.44 2.90 -0.61; O 151: 2.71 0.42 -1.92; O 94: -0.16 1.71 2.95; Ga 9: -0.20 -3.35 -1.04; O 77: 2.38 0.33 2.82; O 99: -1.08 -1.51 3.29; O 79: 3.25 -1.92 0.19; Ga 13: 3.58 -1.08 -1.38", "about_this_form": ["A wider search in r²SCAN has since found a lower form at this site and charge.", "Its H is bonded as at charge +1, and metals nearby trap the two further electrons. Except in Ga-rich films with no In, such forms nearly always lie over their site's form at +1 in HSE06, even with the Fermi level at the conduction edge."], "nuclei": [{"nucleus": "²H of atom 156", "is": "a hydroxyl's H", "neighbours_(and_how_many_O_each_metal_has)": "nearest O at 0.969 and 2.12 Å; its O has Ga at 1.89 Å (4 O), Zn at 2.03 Å (4 O)", "C_Q_MHz": {"r²SCAN": 0.282, "LAK": 0.282, "HSE06": 0.284}, "η": {"r²SCAN": 0.07, "LAK": 0.07, "HSE06": 0.07}}, {"nucleus": "¹⁷O of atom 109", "is": "a hydroxyl's O", "neighbours_(and_how_many_O_each_metal_has)": "Ga at 1.89 Å (4 O), Zn at 2.03 Å (4 O); H at 0.969 Å", "from_the_defect_Å": 0.97, "in_the_perfect_film": "Ga at 1.83 Å (4 O), Zn at 1.95 Å (4 O), Zn at 1.99 Å (4 O)", "moved_from_there_Å": 0.13, "in_the_perfect_film_in_r²SCAN": {"C_Q_MHz": 3.84, "η": 0.77}, "C_Q_MHz": {"r²SCAN": -6.55, "LAK": -6.76, "HSE06": -6.61}, "η": {"r²SCAN": 0.92, "LAK": 0.83, "HSE06": 0.94}}, {"nucleus": "⁶⁷Zn of atom 43", "is": "a metal with a share of the trapped electrons", "neighbours": "O at 2.01 and 2.05 Å; nearest metal Zn at 2.43 Å", "from_the_defect_Å": 2.66, "in_the_perfect_film": "O at 1.94, 1.98, 1.99 and 2.02 Å; nearest metal Zn at 2.71 Å", "moved_from_there_Å": 1.46, "s_electrons_gained_in_r²SCAN": 0.16, "in_the_perfect_film_in_r²SCAN": {"C_Q_MHz": -13.7, "η": 0.46}, "C_Q_MHz": {"r²SCAN": 33.3, "LAK": 33.9, "HSE06": 34.5}, "η": {"r²SCAN": 0.22, "LAK": 0.24, "HSE06": 0.27}}], "other_atoms_within_4_Å": {"columns": "the atom (and its neighbours), its distance from the defect in Å, C_Q in MHz in the perfect film in r²SCAN, the same here in r²SCAN, LAK and HSE06, and η here in r²SCAN", "rows": ["O 142 (Ga2Zn, was Ga2Zn2) 2.12 -2.66 4.20 4.07 4.28 0.81", "O 78 (GaZn2) 2.39 4.87 4.35 4.07 4.48 0.70", "Ga 11 (4 O) 2.45 -12.4 16.2 16.4 16.8 0.38", "Zn 37 (4 O) 2.59 14.5 -17.5 -17.8 -18.4 0.85", "Ga 18 (4 O) 2.66 11.6 13.3 13.3 13.8 0.95", "Zn 24 (4 O) 2.67 27.1 26.2 26.6 26.7 0.85", "O 105 (GaZn2) 2.77 5.27 4.04 3.74 4.20 0.39", "O 122 (Ga2Zn2) 2.93 4.37 4.50 4.32 4.62 0.63", "O 82 (GaZn2) 3.08 2.39 2.61 2.41 2.74 0.43", "Ga 20 (4 O) 3.30 23.2 16.9 16.8 17.6 0.61", "O 151 (Ga2Zn) 3.34 -4.81 4.89 4.54 5.07 0.93", "O 94 (GaZn2) 3.41 -3.17 4.06 3.81 4.21 0.85", "Ga 9 (4 O) 3.51 8.9 10.4 10.5 11.1 0.46", "O 77 (GaZn2) 3.71 -5.25 -5.52 -5.27 -5.71 0.77", "O 99 (Zn4) 3.77 1.70 1.74 1.68 1.75 0.55", "O 79 (GaZn2) 3.78 4.91 4.82 4.45 5.00 0.24", "Ga 13 (4 O) 3.98 -14.3 -12.0 -12.1 -12.6 0.62"]}, "run_times": ["r²SCAN ground state, with core levels and field gradients, in VASP, 2 runs (156 to 157 atoms): 388 to 470 s each on 16 vCPUs (AMD EPYC).", "LAK ground state, with core levels and field gradients, in VASP (157 atoms): 518 s on 16 vCPUs (Intel Xeon).", "HSE06 ground state, with core levels and field gradients, in VASP (157 atoms): 3,315 s on 16 vCPUs (AMD EPYC)."]}